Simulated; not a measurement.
{"formula": "BaPd4In2Sn", "space_group": "R-3m", "property": "optical response and colour of a metal", "method": {"name": "r²SCAN", "program": "dft", "known_error": "In our tests on 21 metals, its reflectance near 633 nm missed the measured one by 4 percentage points in the median, but by 19 to 28 in copper, TiN and AuAl₂, and in an earlier test by 38 in VN."}, "notes": ["The spectrum is that of independent particles, without local fields or spin–orbit coupling. The free electrons' damping isn't calculated, but taken as 0.1 eV. The transitions between bands are smeared by 0.1 eV, and their lifetimes, which would smooth peaks and dips, are left out.", "A reflectance is a flat surface's at normal incidence, and the colour is that of its mirror reflection in daylight. They and ε are means over polarisations. The film is free-standing and has that mean ε, and the sunlight is AM1.5G. The sphere is far smaller than the wavelength, and a value for a range is a mean over photon energy.", "The lowest plasmon is taken as the first energy at which ε₁ rises through zero with an ε₂ under 2, or under 5 if that zero is sharp. The strongest peak of energy loss can lie far higher. Over 8 eV ε₁ often grazes zero, so the plasmon can be many eV wide, and another zero could have counted. Its energy hasn't been tested against measurement."], "values": {"unscreened_plasma_energy_of_free_electrons_eV": 5.08, "least_unscreened_plasma_energy_over_polarisations_eV": 3.28, "polarisation_of_plasmon_and_onset": "across c", "lowest_plasmon_eV": 10.84, "interband_onset_eV": null, "reflectance_percent": {"450 nm": 43, "550 nm": 50, "633 nm": 63, "650 nm": 66}, "permittivity_at_633_nm": {"ε1": -6.7, "ε2": 9.6}, "interband_ε2": {"0.5 eV": 60, "0.75 eV": 27, "1 eV": 20, "1.25 eV": 18, "1.5 eV": 13, "2 eV": 9.0, "3 eV": 7.8, "5 eV": 5.1}, "plasmonic_quality_−ε1/ε2_at_633_nm": 0.7, "colour_CIELAB": {"L*": 77, "a*": 4, "b*": 9, "C*": 10}, "sunlight_absorbed_by_an_opaque_piece_percent": 35, "daylight_through_a_10_nm_film_percent": 42, "width_of_hyperbolic_range_eV": 0.0, "absorption_of_a_small_sphere_in_water_um2_per_um3": {"400 to 700 nm": 30, "700 to 1350 nm": 4.8}, "mean_interband_ε2_from_800_to_2500_nm": 24}, "structure": {"cell": {"a": 4.579, "c": 29.153}, "sites": [["Ba", "3a", 0, 0, 0], ["Pd", "6c", 0, 0, 0.1387], ["Pd", "6c", 0, 0, 0.4095], ["In", "6c", 0, 0, 0.2404], ["Sn", "3b", 0, 0, 0.5]], "relaxed_in": "r²SCAN", "starting_structure": "a calculated one from the Alexandria database"}, "ground_state": {"method": "r²SCAN", "program": "dft", "energy_above_hull_meV_per_atom": 117, "magnetic_order": "none"}, "notes_on_the_results": {"notes": ["The free electrons' plasma energy is 5.08 eV (5.8 across c and 3.3 along c). The plasmon is given for light polarised across c, where the crystal conducts best. That polarisation's ε₁ first rises through zero at 5.12 eV, but with an ε₂ of 4.1 that is too damped to count as a plasmon. With such a loss a zero counts only if its width is under a fifth of its energy, and this one's width is 3.47 eV. The lowest zero that is sharp, or has little loss, is the plasmon at 10.84 eV.", "Up to 8 eV, the mean ε₂ of the transitions between bands has a local peak of 5.5 at 6.4 eV. For light polarised across c, the ε₂ of the transitions between bands is already over 1 at 0.3 eV, the lowest energy that is looked at, so no onset is given. A clear window, in which it stays under 1 just above the plasmon, is looked for only where the plasmon lies under 5 eV.", "The absorption of a small sphere of it in water has no strong, clear peak between 0.5 and 5 eV, but rises to 70 μm² per μm³ by 5 eV. The sphere's plasmon needs ε₁ near −3.5 and a small ε₂.", "From 3.44 eV to 5.12 eV, ε₁ is negative for one polarisation and positive for another, and that is the widest of several such stretches. But to count as hyperbolic it has to be larger in size than ε₂ in both, and no such range is 0.05 eV wide. Within that stretch it comes nearest at 3.64 eV, where ε is −1.7 + 6.0i across c and 1.1 + 5.7i along c."]}, "run_times": {"this_property": ["r²SCAN single point with independent-particle optics (8 atoms, 432 k-points, 139 bands, k·p interpolation between the k-points): 58 s on 4 vCPUs (AMD EPYC)."]}}